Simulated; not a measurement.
{"material": "amorphous In₄₆Ga₂₄Zn₂₀Sn₁₀ oxide", "nominal_atomic_percent": {"Ga": 9.8, "In": 18.78, "O": 59.18, "Sn": 4.08, "Zn": 8.16}, "how_its_cells_were_made": "The learned potential PET-MAD-S 1.6 cooled 6 melts of about 98 atoms (starting temperature 3200 to 3700 K) at 72 to 220 K/ps, with its pressure corrected to DFT's, to 45% of their starting temperature, and then to 300 K in a few ps. VASP, in r²SCAN+rVV10 without spin, then relaxed each glass's atoms and volume at 0 K. Springs kept the hot anions from pairing. So fast a quench leaves more disorder than a real glass has, and the composition may really crystallise or unmix.", "cell": "Number 6 of 6. One cell's values scatter about the glass's.", "atoms_in_the_cell": {"Ga": 10, "In": 18, "O": 58, "Sn": 4, "Zn": 8}, "structure": {"method": "A learned potential's quench, last relaxed in r²SCAN+rVV10 by our DFT code.", "cubic_cell_side_angstrom": 10.811, "positions_angstrom": {"Ga": [[10.31, 1.0, 2.68], [1.94, 0.1, 8.42], [3.72, 5.15, 6.62], [1.24, 3.59, 1.46], [6.61, 8.54, 3.18], [0.49, 6.76, 10.79], [8.07, 5.92, 10.19], [4.96, 1.36, 3.79], [5.65, 6.62, 1.37], [7.93, 5.08, 6.87]], "In": [[2.39, 2.77, 4.44], [10.67, 4.74, 4.6], [6.89, 0.63, 1.65], [4.13, 9.49, 1.55], [9.88, 1.06, 10.35], [3.87, 6.09, 3.85], [2.4, 8.07, 6.26], [0.67, 8.21, 3.45], [9.23, 8.86, 0.81], [9.75, 8.45, 8.57], [4.64, 3.37, 1.4], [8.41, 3.23, 1.86], [10.64, 2.73, 7.24], [2.55, 4.53, 9.61], [4.95, 0.34, 6.68], [6.53, 9.19, 9.85], [7.21, 2.79, 9.3], [8.99, 7.97, 5.52]], "O": [[6.49, 1.3, 8.08], [2.23, 9.06, 8.15], [10.62, 7.54, 6.91], [1.03, 3.49, 5.75], [10.56, 2.43, 1.42], [3.56, 1.0, 5.08], [0.74, 0.78, 7.15], [2.11, 7.02, 4.36], [0.89, 4.07, 8.51], [3.61, 2.16, 2.78], [6.32, 2.56, 2.56], [9.71, 4.71, 6.61], [7.01, 8.61, 4.94], [3.05, 9.7, 10.6], [4.87, 7.86, 2.81], [8.68, 10.23, 9.59], [8.86, 3.92, 3.78], [0.17, 8.59, 10.27], [7.62, 6.91, 6.86], [4.28, 9.19, 6.06], [1.04, 0.65, 9.92], [4.82, 6.44, 5.74], [0.69, 1.05, 4.05], [5.33, 10.57, 2.88], [8.53, 1.31, 3.13], [7.01, 3.78, 6.04], [9.24, 1.55, 5.98], [6.4, 9.52, 7.76], [5.03, 8.02, 0.15], [0.7, 4.93, 0.34], [4.47, 5.33, 2.03], [8.82, 4.96, 0.82], [1.35, 4.17, 3.16], [10.32, 10.58, 1.31], [7.51, 9.46, 1.79], [8.07, 7.79, 10.09], [9.96, 6.2, 9.44], [6.25, 1.21, 5.12], [3.61, 0.83, 8.22], [10.51, 7.36, 1.66], [1.36, 9.53, 5.25], [4.16, 4.43, 8.26], [9.82, 9.45, 4.13], [5.4, 2.87, 10.35], [8.02, 1.85, 0.32], [2.32, 6.22, 7.21], [9.38, 2.67, 9.01], [5.61, 10.75, 0.06], [2.11, 9.59, 2.41], [7.22, 6.89, 2.4], [2.74, 3.26, 0.42], [9.23, 9.76, 6.87], [6.3, 5.6, 10.79], [4.94, 7.33, 8.39], [9.92, 6.62, 4.14], [3.71, 4.28, 5.02], [2.34, 6.62, 10.2], [7.46, 4.82, 8.7]], "Sn": [[3.42, 8.1, 9.48], [7.82, 2.44, 4.84], [5.83, 7.97, 6.54], [10.55, 10.74, 5.6]], "Zn": [[8.99, 6.19, 2.44], [10.23, 4.23, 9.87], [5.5, 5.51, 9.07], [1.29, 10.05, 0.5], [0.39, 5.78, 7.52], [7.92, 0.09, 7.68], [2.44, 10.61, 4.05], [4.76, 1.21, 9.65]]}}, "density": {"method": "The volume that VASP's r²SCAN+rVV10 gave after the learned potential's quench.", "known_error": "It was 4% from the measured density (root mean square) in 45 oxide glasses and dense films.", "g_per_cm3": 6.16}, "thermal_conductivity": {"method": "Calculated by the harmonic theory of Allen and Feldman, in r²SCAN+rVV10 without spin, by our plane-wave PAW DFT code. That relaxed the cell's atoms again at its volume, to 0.003 eV/Å, and found its force constants by perturbation theory, at 500 eV and Γ. They were interpolated to 4×4×4 wavevectors, with the long-ranged forces of the Born charges. A mode's diffusivity sums its couplings to the others by the heat flux, and we gave that sum's delta function a Gaussian's standard deviation of 1 meV, which is four spacings of the lower half of the modes. The modes have Bose–Einstein statistics, and the structure is frozen at every temperature. Anharmonicity, the long free paths of sound waves, any electrons' heat and a film's interfaces are left out.", "known_error": "It usually reads low, and it failed its check on films. For about 55 bulk oxide glasses at room temperature, it gave a median 0.8 of the measured value, and 0.65 to 1.1 for eight in ten. About a quarter of those were measured as diffusivities, which we multiplied by our own heat capacities. For 19 oxide and nitride films the median was 0.8 too, but that range was 0.5 to 1.6, and it predicted the changes between one laboratory's films no better than assuming none. In–Zn and In–Ga–Zn oxides read 0.45 to 0.75, and no oxide of Hf or Zr could be checked. Other temperatures are nearly unchecked, and the cold values can be much lower still, as Si₃N₄'s was at 100 K.", "at_300_k_w_per_m_k": 0.751, "along_x_y_and_z_at_300_k_w_per_m_k": [0.736, 0.729, 0.788], "by_temperature_w_per_m_k": {"100 K": 0.426, "150 K": 0.557, "200 K": 0.647, "250 K": 0.709, "300 K": 0.751, "400 K": 0.803, "500 K": 0.831, "600 K": 0.847}}, "dielectric_response": {"method": "Perturbation theory in r²SCAN+rVV10 by our DFT code, on a shifted 2×2×2 mesh, with the ions' part from the harmonic modes at Γ. One soft mode can dominate that part in a cell.", "known_error": "These weren't themselves checked against measurements. In 356 oxide cells both constants were a median 2% above those of a method in VASP, whose static constant erred by about 25% against measured oxides. That one was 1.6 to 1.8 times too high for five of nine films with much La or Zr, and only 0.4 to 0.6 of the four highest measured constants, those of Nb₂O₅, SrTa₂O₆, LaLuO₃ and a bismuth borate.", "electronic_dielectric_constant": 4.13, "static_dielectric_constant": 14.7, "mean_born_charges_e": {"Ga": 2.92, "In": 3.23, "O": -2.07, "Sn": 3.96, "Zn": 2.11}}, "notes_on_the_results": {"remarks": ["2 of the 6 melts showed Bragg peaks at first, and ended amorphous only when cooled again, faster."]}, "run_times": ["r²SCAN+rVV10 relaxation, perturbation theory with a field and Allen–Feldman sums in our DFT code (98 atoms): 658 s on 16 vCPUs (AMD EPYC)."]}